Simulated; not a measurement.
{"formula": "NbVIr2Sn2", "space_group": "Pm", "property": "relaxed structure and formation energy", "method": {"name": "r²SCAN", "program": "dft", "known_error": "On alloys and other crystals with few anions or none in our tests, it missed measured formation enthalpies by 0.05 eV per atom and volumes by 1.5% on average. Its competing phases and elements may have used any of our builds. Put on one zero, their energies agreed within 0.13 meV per atom in nine of ten, but about one magnetic run in fifty ended in another state."}, "notes": ["A learned potential took the relaxation's first steps, and DFT finished it. No distortion of lower symmetry was looked for, except any that an order of spins or orbitals brings, so the crystal may be unstable against one.", "The values with spin–orbit coupling rest on a further run, with no atom moved. All the others leave it out.", "The hull is built from a list of measured and predicted phases of these elements, in the same method. Most of those were relaxed by a learned potential and then loosely by DFT, which in a few left the potential's cell as it was.", "In our tests the cohesive energies of 22 transition metals missed by 0.4 eV per atom on average, and a compound carries its elements' errors in proportion.", "A label such as Nb1 counts that element's sites, in the structure's order.", "The formation energy is relative to bcc Nb, bcc V, fcc Ir and grey Sn.", "Our list of phases has no other structure of this formula, so none was compared.", "In an intermetallic compound, boride, carbide or silicide of a transition metal, the gap in r²SCAN can be too wide as well as too narrow."], "caution": "Some of these results are doubtful; see the notes after them.", "structure": {"cell": {"a": 8.664, "b": 4.338, "c": 12.999, "beta": 109.47}, "sites": [["Nb", "1a", 0, 0, 0], ["Nb", "1a", 0.2509, 0, 0.4986], ["Nb", "1a", 0.5014, 0, 0.0001], ["Nb", "1b", 0.1245, 0.5, 0.7486], ["V", "1a", 0.7482, 0, 0.4967], ["V", "1b", 0.3765, 0.5, 0.25], ["V", "1b", 0.6246, 0.5, 0.7466], ["V", "1b", 0.8749, 0.5, 0.2498], ["Ir", "1a", 0.1868, 0, 0.8744], ["Ir", "1a", 0.44, 0, 0.3722], ["Ir", "1a", 0.6878, 0, 0.8715], ["Ir", "1a", 0.9345, 0, 0.3736], ["Ir", "1b", 0.0632, 0.5, 0.1283], ["Ir", "1b", 0.3166, 0.5, 0.624], ["Ir", "1b", 0.566, 0.5, 0.1274], ["Ir", "1b", 0.8081, 0.5, 0.6209], ["Sn", "1a", 0.1257, 0, 0.2512], ["Sn", "1a", 0.378, 0, 0.749], ["Sn", "1a", 0.6265, 0, 0.2502], ["Sn", "1a", 0.8701, 0, 0.7446], ["Sn", "1b", 0.2519, 0.5, 0.0032], ["Sn", "1b", 0.5015, 0.5, 0.4958], ["Sn", "1b", 0.7504, 0.5, 0.9986], ["Sn", "1b", 0.9965, 0.5, 0.4973]], "relaxed_in": "r²SCAN", "before_relaxation": {"source": "a calculated one from the Open Quantum Materials Database", "space_group": "Pm", "cell": {"a": 8.714, "b": 4.362, "c": 13.073, "beta": 109.47}, "sites": [["Nb", "1a", 0, 0, 0], ["Nb", "1a", 0.2504, 0, 0.4983], ["Nb", "1a", 0.5014, 0, 0.0002], ["Nb", "1b", 0.1242, 0.5, 0.7482], ["V", "1a", 0.7485, 0, 0.4972], ["V", "1b", 0.3764, 0.5, 0.2503], ["V", "1b", 0.6246, 0.5, 0.747], ["V", "1b", 0.875, 0.5, 0.2498], ["Ir", "1a", 0.1867, 0, 0.8741], ["Ir", "1a", 0.4398, 0, 0.3724], ["Ir", "1a", 0.6875, 0, 0.8716], ["Ir", "1a", 0.9343, 0, 0.3732], ["Ir", "1b", 0.0635, 0.5, 0.1284], ["Ir", "1b", 0.3164, 0.5, 0.624], ["Ir", "1b", 0.566, 0.5, 0.128], ["Ir", "1b", 0.8083, 0.5, 0.6213], ["Sn", "1a", 0.1259, 0, 0.251], ["Sn", "1a", 0.3783, 0, 0.7488], ["Sn", "1a", 0.6264, 0, 0.2507], ["Sn", "1a", 0.8695, 0, 0.7448], ["Sn", "1b", 0.252, 0.5, 0.0032], ["Sn", "1b", 0.502, 0.5, 0.4961], ["Sn", "1b", 0.7503, 0.5, 0.9989], ["Sn", "1b", 0.9955, 0.5, 0.4968]]}}, "values": {"formation_energy_eV_per_atom": -0.514, "energy_above_hull_meV_per_atom": 30, "cohesive_energy_eV_per_atom": 5.83, "band_gap_eV": 0.56, "gap_is_direct": false, "least_direct_gap_eV": 0.67, "density_g_per_cm3": 11.04, "volume_Å3_per_atom": 19.19, "magnetic_order": "none", "formation_energy_with_spin_orbit_eV_per_atom": -0.509, "band_gap_with_spin_orbit_eV": 0.53, "least_direct_gap_with_spin_orbit_eV": 0.61, "dimensions_of_bonding": 3, "is_polar": true, "nearest_neighbours_Å": {"Ir–Sn": 2.61, "V–Ir": 2.61, "Nb–Ir": 2.65}, "neighbours": {"Nb1, Nb2, Nb3 and Nb4": "4 Ir at 2.65 to 2.69 Å and 6 Sn at 3.03 to 3.13 Å", "V1, V2, V3 and V4": "4 Ir at 2.61 to 2.65 Å and 6 Sn at 3.01 to 3.09 Å", "Ir1": "4 Nb (1 at 2.65, 2 at 2.66 and 1 at 2.67 Å) and 4 Sn (3 at 2.68 and 1 at 2.70 Å)", "Ir2, Ir4 and Ir8": "4 Sn at 2.61 to 2.65 Å, 3 V at 2.62 to 2.65 Å and 1 Nb at 2.68 to 2.69 Å", "Ir3, Ir5 and Ir7": "4 Sn at 2.62 to 2.67 Å, 2 V at 2.62 to 2.65 Å and 2 Nb at 2.66 to 2.68 Å", "Ir6": "1 V at 2.61 Å, 4 Sn (2 at 2.66, 1 at 2.67 and 1 at 2.71 Å) and 3 Nb (2 at 2.66 and 1 at 2.68 Å)", "Sn1 and Sn6": "4 Ir at 2.61 to 2.67 Å, 2 Nb at 3.03 to 3.08 Å and 4 V at 3.01 to 3.07 Å", "Sn2 and Sn7": "4 Ir at 2.62 to 2.68 Å, 2 V at 3.05 to 3.09 Å and 4 Nb at 3.06 to 3.09 Å", "Sn3": "4 Ir (1 at 2.61, 1 at 2.62 and 2 at 2.64 Å), 5 V (1 at 3.02, 2 at 3.06 and 2 at 3.07 Å) and 1 Nb at 3.07 Å", "Sn4 and Sn8": "4 Ir at 2.64 to 2.71 Å, 3 V at 3.03 to 3.05 Å and 3 Nb at 3.08 to 3.13 Å", "Sn5": "4 Ir (2 at 2.66 and 2 at 2.68 Å), 1 V at 3.02 Å and 5 Nb (4 at 3.07 and 1 at 3.12 Å)"}, "lowest_mixture_of_other_formulas": [{"formula": "NbIrSn", "space_group": "F-43m", "share_of_atoms": 0.5, "formation_energy_eV_per_atom": -0.651, "structure_is_by_analogy": true}, {"formula": "IrSn2", "space_group": "Fm-3m", "share_of_atoms": 0.25, "formation_energy_eV_per_atom": -0.298, "structure_is_from": "the Materials Project"}, {"formula": "V3Ir", "space_group": "Pm-3n", "share_of_atoms": 0.167, "formation_energy_eV_per_atom": -0.563, "structure_is_from": "the Materials Project"}, {"formula": "VIr", "space_group": "Cmmm", "share_of_atoms": 0.083, "formation_energy_eV_per_atom": -0.605, "structure_is_from": "the Materials Project"}], "energy_above_that_mixture_meV_per_atom": 30}, "notes_on_the_results": {"notes": ["With a gap as narrow as this crystal's, r²SCAN can put the wrong valley lowest, as it does in Ge.", "No moments survive from a start with parallel spins.", "The band gap is indirect, from the zone-boundary point k = (0, 0.5, 0) to the zone-boundary point k = (0, 0.5, 0.5). At their nearest, the two edges' k-points lie 0.26 Å⁻¹ apart. The least direct gap lies at the zone-boundary point k = (0, 0.5, 0.5). Here k is in the reciprocal axes of the conventional cell."]}, "run_times": {"relaxation_and_ground_state": ["The learned potential PET-OMat, first guess at the structure, which DFT may not use (24 atoms): 10 s on 4 vCPUs (AMD EPYC).", "r²SCAN single point, 2 runs (24 atoms): 65 s (24 k-points) and 3.4 min (18 k-points, spin-polarised) on 4 vCPUs (Intel Xeon).", "r²SCAN single point, 2 runs (24 atoms): 47 s (144 k-points) and 59 s (100 k-points) on 16 vCPUs (Intel Xeon).", "r²SCAN relaxation (24 atoms, 48 k-points, 4 steps): 46 s on 16 vCPUs (Intel Xeon).", "r²SCAN single point with band energies, 3 runs (24 atoms, 48 k-points): from 15 s (bands at 9 k-points) to 77 s (bands at 116 k-points) on 16 vCPUs, summing to 2.4 min.", "r²SCAN+SOC single point with band energies (24 atoms, 24 k-points, bands at 11 k-points): 41 s on 16 vCPUs (AMD EPYC).", "Together these used 1.8 vCPU-hours."]}}